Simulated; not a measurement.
{"formula": "GeH3Cl", "space_group": "Cmc2_1", "property": "orbital make-up of the electronic states", "method": {"name": "r²SCAN+rVV10, with Löwdin's projections of the states", "program": "our DFT code", "known_error": "In our tests on 61 crystals, our DFT code and VASP agreed within 0.05 eV on a centre and 1 point on a share nine times in ten, but another choice of orbitals often changes a share by 10 to 60% of itself, and typically moves a centre by 0.1 eV, or by 0.3 for an early metal's d and 0.7 for a metal's p."}, "notes": ["Our DFT code projects the states on free atoms' orbitals, made orthogonal by Löwdin's method, and our own script averages over energy, so counts and shares are approximate.", "A shell's centre is the mean energy of the middle 80% of its filled states, over all its element's atoms, and its marks are the means around their 10% and 90% points. Its count includes its share of the bonds, so a formally empty shell has one too.", "Energies are from the valence-band top, and states are counted down to −12 eV, or −17 for Ge 4s, Ge 4p and Cl 3p. A shell may have gaps between its marks, so its centre is a mean and needn't be a level. Weight in a distant band can pull a mark far out, and the centre too.", "The shares of the highest filled and the lowest empty state are means over any states that are degenerate with them. Those within 0.3 eV can differ, since a flatter band nearby can outweigh that state.", "The rest of the states lies in shells that aren't named, such as most elements' outer s, or in no orbital, as between the atoms.", "The remaining notes are on the crystal's structure and ground state.", "In a crystal of molecules, the gap in r²SCAN+rVV10 was typically 35 to 45% narrower than by G₀W₀ in our tests."], "structure": {"cell": {"a": 6.935, "b": 5.477, "c": 8.215}, "sites": [["Ge", "4a", 0, 0.0574, 0], ["H", "4a", 0, 0.1857, 0.4123], ["H", "8b", 0.1834, 0.1149, 0.0923], ["Cl", "4a", 0, 0.3284, 0.8001]], "relaxed_in": "r²SCAN+rVV10", "starting_structure": "a calculated one from the Materials Project"}, "values": {"filled_shells": {"Ge 4s": {"electrons_per_atom": 1.1, "centre_eV": -7.68, "lower_mark_eV": -10.5, "upper_mark_eV": -7.0}, "Ge 4p": {"electrons_per_atom": 2.3, "centre_eV": -2.48, "lower_mark_eV": null, "upper_mark_eV": -1.2}, "H 1s": {"electrons_per_atom": 1.0, "centre_eV": -2.98, "lower_mark_eV": -7.7, "upper_mark_eV": -0.6}, "Cl 3p": {"electrons_per_atom": 5.4, "centre_eV": -1.43, "lower_mark_eV": -3.4, "upper_mark_eV": -0.3}}, "shares_within_0.3_eV_of_the_valence_band_top_percent": {"Cl 3p": 72, "H 1s": 18, "Ge 4p": 8, "the rest": 2}, "shares_within_0.3_eV_of_the_conduction_band_bottom_percent": {"Ge 4p": 45, "Ge 4s": 17, "H 1s": 14, "Cl 3p": 12, "the rest": 12}, "shares_of_the_highest_filled_state_percent": {"Cl 3p": 74, "H 1s": 18, "Ge 4p": 6, "the rest": 2}, "shares_of_the_lowest_empty_state_percent": {"Ge 4p": 44, "Ge 4s": 18, "H 1s": 15, "Cl 3p": 10, "the rest": 12}}, "ground_state": {"method": "r²SCAN+rVV10", "program": "our DFT code", "energy_above_hull_meV_per_atom": 46, "magnetic_order": "none"}, "notes_on_the_results": {"notes": ["Part of Ge 4p lies far down, among the s bands, which pull its lower mark down to −6.3 eV, so that isn't given as a value."]}, "run_times": {"this_property": ["Our DFT code, r²SCAN+rVV10 single point with density of states (10 atoms, 108 k-points, 1,183-point k-mesh for the density of states): 13 s on 16 vCPUs (AMD EPYC)."]}}